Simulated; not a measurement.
{"material": "SrSi on GaN(0001)", "family": "contacts to nitride semiconductors", "design": {"semiconductor": "GaN", "face": "(0001)", "contact": "SrSi"}, "name": "SrSi on GaN(0001)", "semiconductor": "GaN", "semiconductor_face": "(0001)", "contact": "SrSi", "contact_structure": "relaxed from COD 1538529", "contact_space_group": "Cmcm", "spin": "none, so any magnetic order is left out", "terminating_element": null, "segregated_element": null, "method": "Periodic cells of alternating semiconductor and contact, each with two interfaces and its own orientation of the contact, which takes the strain. The learned potential PET-MAD chose each cell's endings and arrangement. Our DFT code then relaxed all but the semiconductor's middle in r²SCAN (PAW, 480 eV). A barrier joins r²SCAN's Fermi level to the bulk's HSE06 band edges through the electrostatic potential in that middle, with spin–orbit coupling in the valence edge. It is the named face's, and the interface energy is the mean of that face's and the opposite one's. The interface energy is against the bulk semiconductor and the strained contact, whose strain energy is the learned potential's, at the chemical potentials given, which are in the middle of any range that is left free, and against the pure element for any added atoms. That with no reservoir has each cell at the potentials that favour it least, of those that the two crystals allow. A relaxation has settled once its forces are under 0.12 eV/Å and the next step promises under 0.03 eV, or once they are under 0.35 eV/Å and two steps have gained under 0.03 eV.", "check_against_measurements": {"summary": "This method failed its comparison with measurements on such contacts. Against published electron barriers of 13 contacts on GaN and AlN, it was 1.16 eV off (root mean square), though studies of n-type and p-type layers differ by more than that among themselves. Within one study, the difference between two contacts was 1.00 eV off, which is worse than the 0.42 eV of predicting none. AlGaN₂, BN, most compounds and interface energies are unchecked. That comparison came before the search was made to favour stoichiometric faces, and a rerun of most of its cases was still worse than predicting none. The calculated gaps of GaN and AlN are 3.15 and 5.61 eV, against a measured 3.43 (Liu et al., MRS Proceedings) and 6.02 (Physical Review B 82, 075208, 2010). So these values are this method's, and aren't known to be a real contact's.", "properties": {}}, "notes": ["on this polar face the barrier is rough, as the potential's slope in the semiconductor's middle is followed in a straight line to the face", "every interface is clean and at 0 K; the search lets the outer 3 to 4 Å of each crystal mix, which for a reactive metal can take up most or all of the contact, as that may be only 11 Å thick", "the search is short and can miss the lowest arrangement, and the barriers have no image lowering or band bending", "the k-mesh is shifted to leave out the zone's centre, so states at a band's very edge aren't sampled; a negative barrier means that the Fermi level lies in the band, and its size is rough", "VASP supplied the band edges' small steps from the k-mesh to the true extrema, and the spin–orbit shift", "in choosing the cells, any more or less N than a stoichiometric face has was priced at whichever end of the semiconductor's range of chemical potentials favours it least", "the search could add or remove outer atoms, so the element that meets the contact needn't be the one that usually ends this face"], "caution": "Some of these results are doubtful; see the notes after them.", "electron_barrier_eV": 0.53, "hole_barrier_eV": 2.62, "hse06_band_gap_eV": 3.15, "interface_energy_J_per_m2": 0.71, "interface_energy_with_no_reservoir_J_per_m2": 1.07, "values_are": "means over the cells", "cells_without_a_result": 0, "barrier_standard_error_eV": 0.27, "barrier_standard_error_is": "from the 0.27 eV by which such a contact's cells usually scatter", "chemical_potentials_against_the_elements_eV": {"Ga": -0.65, "N": -0.65, "Sr": -0.55, "Si": -0.55}, "cells": [{"contact_face": "(111)", "contact_strains_percent": [1.9, -6.6], "area_angstrom2": 70.4, "formula": "Ga64N68Si20Sr21", "electron_barrier_eV": 0.53, "hole_barrier_eV": 2.62, "interface_energy_J_per_m2": 0.71, "rough_electron_barrier_at_the_opposite_face_eV": 1.24, "depth_of_the_deepest_atom_whose_bonding_differs_from_the_bulks_angstrom": 5.8, "k_mesh": [4, 2, 1], "largest_force_eV_per_angstrom": 0.107, "relaxation_settled": true, "thickest_mixed_layer_angstrom": 2.6, "contact_atoms": 41, "contact_atoms_over_3.6_angstrom_from_the_semiconductors": 21, "structure_from_the_learned_potential": {"lattice_angstrom": [[-6.377, 0.0, 0.0], [3.188, -11.045, 0.0], [-4.586, 2.315, 37.678]], "species": ["Sr", "Sr", "Si", "Si", "Si", "Si", "Sr", "Sr", "Sr", "Si", "Sr", "N", "N", "N", "N", "N", "N", "N", "N", "Ga", "Ga", "Ga", "Ga", "Si", "Ga", "Ga", "Ga", "N", "N", "N", "N", "N", "N", "N", "N", "Ga", "Ga", "Ga", "Ga", "Ga", "Ga", "Ga", "Ga", "N", "N", "N", "N", "N", "N", "N", "N", "Ga", "Ga", "Ga", "Ga", "Ga", "Ga", "Ga", "Ga", "N", "N", "N", "N", "N", "N", "N", "N", "Ga", "Ga", "Ga", "Ga", "Ga", "Ga", "Ga", "Ga", "N", "N", "N", "N", "N", "N", "N", "N", "Ga", "Ga", "Ga", "Ga", "Ga", "Ga", "Ga", "Ga", "N", "N", "N", "N", "N", "N", "N", "N", "Ga", "Ga", "Ga", "Ga", "Ga", "Ga", "Ga", "Ga", "N", "N", "N", "N", "N", "N", "N", "N", "Ga", "Ga", "Ga", "Ga", "Ga", "Ga", "Ga", "Ga", "Ga", "Ga", "Ga", "N", "N", "Ga", "N", "Ga", "N", "N", "Ga", "N", "N", "N", "Ga", "Ga", "Sr", "N", "N", "Sr", "Si", "Sr", "Si", "N", "N", "Sr", "Sr", "Si", "Ga", "Si", "Si", "Sr", "Sr", "Si", "Sr", "Sr", "Si", "Si", "Si", "Si", "Sr", "Sr", "Sr", "Sr", "Si", "Si", "Si", "Si", "Sr", "Sr"], "cartesian_positions_angstrom": [[0.978, -7.712, -16.002], [-0.528, -2.096, -15.705], [-2.375, -8.492, -15.899], [-3.842, -2.944, -15.706], [-1.092, -9.431, -14.227], [-2.443, -3.982, -14.011], [1.27, -4.589, -12.66], [-4.424, -1.114, -12.767], [1.829, -10.005, -12.679], [-1.379, -2.424, -12.617], [-1.863, -6.899, -12.65], [-1.588, -2.705, -10.821], [-6.348, 0.018, -10.731], [-0.035, -5.534, -10.743], [-4.768, -2.747, -10.762], [1.488, -8.418, -10.594], [-3.203, -5.619, -10.744], [-0.012, -10.884, -10.62], [-1.473, -8.301, -10.49], [-3.192, -3.733, -10.15], [0.014, -3.67, -10.061], [-1.584, -0.84, -10.057], [1.561, -6.518, -10.083], [-0.018, -9.195, -10.037], [-3.137, -9.219, -9.997], [-4.805, -0.89, -9.963], [-1.571, -6.41, -9.9], [0.008, -9.211, -8.204], [-3.174, -3.683, -8.16], [-0.003, -3.672, -8.117], [-1.587, -0.929, -8.108], [1.584, -6.444, -8.106], [-3.184, -9.215, -8.051], [-4.781, -0.92, -8.052], [-1.594, -6.425, -8.001], [-4.766, -2.773, -7.476], [-3.211, -5.509, -7.458], [-1.585, -8.292, -7.458], [-1.6, -2.766, -7.47], [0.014, -11.042, -7.47], [1.595, -8.28, -7.474], [0.017, -5.508, -7.44], [-0.007, -0.006, -7.431], [-1.584, -8.29, -5.509], [-3.196, -5.518, -5.505], [-4.777, -2.766, -5.521], [1.588, -8.286, -5.519], [0.006, -5.514, -5.496], [-1.596, -2.763, -5.517], [0.005, -11.037, -5.52], [-0.002, -0.005, -5.491], [-3.188, -9.203, -4.872], [1.594, -6.444, -4.867], [0.003, -3.675, -4.868], [0.004, -9.204, -4.862], [-1.594, -6.44, -4.876], [-3.188, -3.683, -4.867], [-4.777, -0.923, -4.874], [-1.596, -0.924, -4.868], [-3.188, -9.204, -2.917], [1.594, -6.443, -2.917], [0.0, -3.682, -2.917], [0.0, -9.204, -2.917], [-1.594, -6.443, -2.917], [-3.188, -3.682, -2.917], [-4.783, -0.92, -2.917], [-1.594, -0.92, -2.917], [-1.594, -8.284, -2.277], [-3.188, -5.522, -2.277], [-4.783, -2.761, -2.277], [1.594, -8.284, -2.277], [0.0, -5.522, -2.277], [-1.594, -2.761, -2.277], [0.0, -11.045, -2.277], [0.0, 0.0, -2.277], [-1.594, -8.284, -0.32], [-3.188, -5.522, -0.32], [-4.783, -2.761, -0.32], [1.594, -8.284, -0.32], [0.0, -5.522, -0.32], [-1.594, -2.761, -0.32], [0.0, -11.045, -0.32], [0.0, 0.0, -0.32], [-3.188, -9.204, 0.32], [1.594, -6.443, 0.32], [0.0, -3.682, 0.32], [0.0, -9.204, 0.32], [-1.594, -6.443, 0.32], [-3.188, -3.682, 0.32], [-4.783, -0.92, 0.32], [-1.594, -0.92, 0.32], [-3.188, -9.204, 2.277], [1.594, -6.443, 2.277], [0.0, -3.682, 2.277], [0.0, -9.204, 2.277], [-1.594, -6.443, 2.277], [-3.188, -3.682, 2.277], [-4.783, -0.92, 2.277], [-1.594, -0.92, 2.277], [-1.594, -8.284, 2.917], [-3.188, -5.522, 2.917], [-4.783, -2.761, 2.917], [1.594, -8.284, 2.917], [0.0, -5.522, 2.917], [-1.594, -2.761, 2.917], [0.0, -11.045, 2.917], [0.0, 0.0, 2.917], [-1.593, -8.265, 4.888], [-3.196, -5.564, 4.891], [-4.798, -2.747, 4.854], [1.598, -8.289, 4.899], [0.004, -5.567, 4.948], [-1.602, -2.752, 5.021], [-0.02, -11.021, 4.917], [0.032, 0.013, 4.862], [-3.169, -9.197, 5.508], [1.624, -6.489, 5.57], [0.065, -3.725, 5.444], [-0.01, -9.151, 5.522], [-1.627, -6.468, 5.574], [-3.288, -3.748, 5.438], [-4.801, -0.928, 5.522], [-1.568, -0.804, 5.424], [-1.645, -2.756, 7.26], [-0.008, -11.036, 7.836], [-4.76, -2.738, 8.326], [-3.173, -9.234, 7.404], [-3.261, -3.683, 7.388], [-3.108, -11.002, 8.296], [-4.788, -0.944, 7.49], [-1.645, -8.361, 8.321], [-1.552, -0.89, 7.526], [-0.009, -3.681, 7.499], [-0.009, -5.548, 7.886], [-0.002, -9.167, 7.524], [-1.644, -6.455, 7.628], [1.641, -6.444, 7.66], [1.663, -8.375, 8.194], [-3.158, -5.388, 8.328], [-1.228, -2.79, 10.135], [1.924, -8.753, 10.052], [-3.105, -4.777, 10.182], [0.313, -10.16, 11.265], [-4.305, -3.514, 10.636], [1.761, -6.584, 11.15], [-2.829, -9.374, 10.354], [-3.432, -2.153, 11.361], [0.695, -4.046, 11.554], [-1.461, -5.294, 12.054], [-5.59, -1.278, 12.406], [-2.516, -1.97, 12.9], [-2.397, -8.426, 12.745], [0.176, -7.784, 13.519], [-2.316, -3.677, 14.644], [0.798, -4.511, 14.5], [1.995, -10.148, 14.801], [-1.085, -9.407, 14.706], [-2.772, -6.833, 15.464], [-4.094, -1.313, 15.77], [-0.858, -2.102, 15.838], [0.273, -7.548, 15.913], [0.373, -3.068, 17.73], [1.785, -8.587, 17.601], [-1.467, -9.363, 17.92], [-2.897, -3.828, 17.909], [0.019, -6.08, 18.581], [-1.45, -0.594, 18.68], [-4.673, -1.336, 18.943], [-3.248, -6.876, 18.785], [-3.355, -2.322, 20.749], [-1.896, -7.848, 20.601], [1.318, -8.658, 20.886], [-0.208, -3.098, 21.007]]}, "structure_relaxed_in_r2scan": {"lattice_angstrom": [[-6.377, 0.0, 0.0], [3.188, -11.045, 0.0], [-4.635, 2.312, 37.528]], "species": ["Sr", "Sr", "Si", "Si", "Si", "Si", "Sr", "Sr", "Sr", "Si", "Sr", "N", "N", "N", "N", "N", "N", "N", "N", "Ga", "Ga", "Ga", "Ga", "Si", "Ga", "Ga", "Ga", "N", "N", "N", "N", "N", "N", "N", "N", "Ga", "Ga", "Ga", "Ga", "Ga", "Ga", "Ga", "Ga", "N", "N", "N", "N", "N", "N", "N", "N", "Ga", "Ga", "Ga", "Ga", "Ga", "Ga", "Ga", "Ga", "N", "N", "N", "N", "N", "N", "N", "N", "Ga", "Ga", "Ga", "Ga", "Ga", "Ga", "Ga", "Ga", "N", "N", "N", "N", "N", "N", "N", "N", "Ga", "Ga", "Ga", "Ga", "Ga", "Ga", "Ga", "Ga", "N", "N", "N", "N", "N", "N", "N", "N", "Ga", "Ga", "Ga", "Ga", "Ga", "Ga", "Ga", "Ga", "N", "N", "N", "N", "N", "N", "N", "N", "Ga", "Ga", "Ga", "Ga", "Ga", "Ga", "Ga", "Ga", "Ga", "Ga", "Ga", "N", "N", "Ga", "N", "Ga", "N", "N", "Ga", "N", "N", "N", "Ga", "Ga", "Sr", "N", "N", "Sr", "Si", "Sr", "Si", "N", "N", "Sr", "Sr", "Si", "Ga", "Si", "Si", "Sr", "Sr", "Si", "Sr", "Sr", "Si", "Si", "Si", "Si", "Sr", "Sr", "Sr", "Sr", "Si", "Si", "Si", "Si", "Sr", "Sr"], "cartesian_positions_angstrom": [[0.974, -7.718, -16.014], [-0.543, -2.074, -15.674], [-2.37, -8.493, -15.938], [-3.829, -2.945, -15.654], [-1.07, -9.391, -14.233], [-2.454, -3.976, -13.966], [1.223, -4.59, -12.719], [-4.445, -1.083, -12.774], [1.8, -9.995, -12.685], [-1.419, -2.369, -12.614], [-1.882, -6.88, -12.65], [-1.586, -2.707, -10.812], [-6.35, 0.024, -10.716], [-0.038, -5.529, -10.739], [-4.774, -2.738, -10.76], [1.481, -8.419, -10.574], [-3.205, -5.618, -10.725], [-0.014, -10.881, -10.606], [-1.472, -8.298, -10.489], [-3.201, -3.732, -10.165], [0.013, -3.669, -10.072], [-1.584, -0.84, -10.06], [1.554, -6.509, -10.085], [-0.024, -9.194, -10.031], [-3.138, -9.219, -9.996], [-4.808, -0.888, -9.964], [-1.572, -6.405, -9.9], [0.005, -9.21, -8.193], [-3.178, -3.684, -8.156], [-0.004, -3.675, -8.114], [-1.59, -0.928, -8.1], [1.581, -6.446, -8.094], [-3.185, -9.212, -8.041], [-4.783, -0.923, -8.045], [-1.595, -6.426, -7.994], [-4.769, -2.777, -7.48], [-3.213, -5.509, -7.464], [-1.588, -8.291, -7.458], [-1.603, -2.769, -7.477], [0.012, -11.045, -7.473], [1.594, -8.28, -7.474], [0.014, -5.508, -7.441], [-0.008, -0.006, -7.434], [-1.585, -8.288, -5.503], [-3.196, -5.517, -5.502], [-4.778, -2.765, -5.516], [1.587, -8.284, -5.512], [0.004, -5.512, -5.491], [-1.597, -2.762, -5.515], [0.004, -11.036, -5.516], [-0.002, -0.004, -5.488], [-3.189, -9.202, -4.875], [1.593, -6.442, -4.871], [0.001, -3.674, -4.872], [0.003, -9.203, -4.864], [-1.595, -6.439, -4.879], [-3.189, -3.682, -4.87], [-4.778, -0.923, -4.878], [-1.597, -0.923, -4.872], [-3.188, -9.204, -2.917], [1.594, -6.443, -2.917], [0.0, -3.682, -2.917], [0.0, -9.204, -2.917], [-1.594, -6.443, -2.917], [-3.188, -3.682, -2.917], [-4.783, -0.92, -2.917], [-1.594, -0.92, -2.917], [-1.594, -8.284, -2.277], [-3.188, -5.522, -2.277], [-4.783, -2.761, -2.277], [1.594, -8.284, -2.277], [0.0, -5.522, -2.277], [-1.594, -2.761, -2.277], [0.0, -11.045, -2.277], [0.0, 0.0, -2.277], [-1.594, -8.284, -0.32], [-3.188, -5.522, -0.32], [-4.783, -2.761, -0.32], [1.594, -8.284, -0.32], [0.0, -5.522, -0.32], [-1.594, -2.761, -0.32], [0.0, -11.045, -0.32], [0.0, 0.0, -0.32], [-3.188, -9.204, 0.32], [1.594, -6.443, 0.32], [0.0, -3.682, 0.32], [0.0, -9.204, 0.32], [-1.594, -6.443, 0.32], [-3.188, -3.682, 0.32], [-4.783, -0.92, 0.32], [-1.594, -0.92, 0.32], [-3.188, -9.204, 2.277], [1.594, -6.443, 2.277], [0.0, -3.682, 2.277], [0.0, -9.204, 2.277], [-1.594, -6.443, 2.277], [-3.188, -3.682, 2.277], [-4.783, -0.92, 2.277], [-1.594, -0.92, 2.277], [-1.594, -8.284, 2.917], [-3.188, -5.522, 2.917], [-4.783, -2.761, 2.917], [1.594, -8.284, 2.917], [0.0, -5.522, 2.917], [-1.594, -2.761, 2.917], [0.0, -11.045, 2.917], [0.0, 0.0, 2.917], [-1.585, -8.258, 4.866], [-3.197, -5.558, 4.869], [-4.804, -2.749, 4.838], [1.594, -8.274, 4.876], [0.007, -5.558, 4.896], [-1.593, -2.755, 4.952], [-0.01, -11.022, 4.872], [0.031, 0.014, 4.845], [-3.171, -9.184, 5.483], [1.6, -6.462, 5.619], [0.073, -3.751, 5.505], [-0.005, -9.168, 5.525], [-1.603, -6.446, 5.597], [-3.274, -3.735, 5.416], [-4.781, -0.921, 5.521], [-1.574, -0.81, 5.446], [-1.63, -2.761, 7.285], [-0.0, -11.037, 8.082], [-4.78, -2.75, 8.256], [-3.173, -9.232, 7.378], [-3.261, -3.665, 7.352], [-3.096, -11.01, 8.202], [-4.763, -0.946, 7.454], [-1.624, -8.319, 8.202], [-1.546, -0.881, 7.464], [-0.008, -3.693, 7.482], [-0.049, -5.589, 8.437], [0.004, -9.173, 7.482], [-1.636, -6.448, 7.556], [1.624, -6.43, 7.597], [1.652, -8.33, 8.135], [-3.165, -5.408, 8.235], [-1.102, -2.814, 10.105], [1.955, -8.687, 10.008], [-3.114, -4.73, 10.108], [0.331, -10.134, 11.124], [-4.222, -3.447, 10.618], [1.725, -6.475, 10.997], [-2.829, -9.326, 10.274], [-3.28, -2.108, 11.297], [0.863, -3.881, 11.706], [-1.344, -5.428, 11.743], [-5.468, -1.314, 12.363], [-2.383, -1.858, 12.812], [-2.381, -8.347, 12.658], [0.299, -7.808, 13.386], [-2.309, -3.632, 14.513], [0.798, -4.47, 14.295], [2.003, -10.204, 14.639], [-1.071, -9.401, 14.567], [-2.811, -6.775, 15.326], [-4.089, -1.317, 15.711], [-0.842, -2.103, 15.786], [0.227, -7.523, 15.779], [0.358, -3.078, 17.687], [1.753, -8.607, 17.445], [-1.505, -9.378, 17.784], [-2.924, -3.844, 17.809], [-0.024, -6.083, 18.427], [-1.487, -0.579, 18.582], [-4.719, -1.335, 18.868], [-3.291, -6.887, 18.648], [-3.425, -2.317, 20.7], [-1.945, -7.885, 20.48], [1.273, -8.667, 20.735], [-0.247, -3.133, 20.907]]}}], "notes_on_the_results": {"notes": ["in its cell the two crystals have mixed, so the interface isn't abrupt: the barrier there is that of the mixed layer found, and not of the contact's own crystal and face, and the interface energy includes the heat of that reaction, as far as this thin cell and short search let it go", "the search could add or remove atoms at the chemical potentials given, as if from a reservoir, and the interface energy includes what that gained; had the two crystals been their only source, with pure elements left over, the same cells would give 1.07 J/m², or less if those elements reacted in turn"]}, "run_times": ["structure search with the learned potential PET-MAD (173 atoms): 909 s on 16 vCPUs (AMD EPYC).", "r²SCAN relaxation in our DFT code (173 atoms): 740 s on 16 vCPUs (Intel Xeon).", "r²SCAN single point in our DFT code (173 atoms): 786 s on 16 vCPUs (Intel Xeon)."]}